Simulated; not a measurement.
{"formula": "SrAgSn3", "space_group": "I4mm", "property": "optical response and colour of a metal", "method": {"name": "r²SCAN", "program": "dft", "known_error": "In our tests on 21 metals, its reflectance near 633 nm missed the measured one by 4 percentage points in the median, but by 19 to 28 in copper, TiN and AuAl₂, and in an earlier test by 38 in VN."}, "notes": ["The spectrum is that of independent particles, without local fields or spin–orbit coupling. The free electrons' damping isn't calculated, but taken as 0.1 eV. The transitions between bands are smeared by 0.1 eV, and their lifetimes, which would smooth peaks and dips, are left out.", "A reflectance is a flat surface's at normal incidence, and the colour is that of its mirror reflection in daylight. They and ε are means over polarisations. The film is free-standing and has that mean ε, and the sunlight is AM1.5G. The sphere is far smaller than the wavelength, and a value for a range is a mean over photon energy. The dip is the lowest clear local minimum from 390 to 750 nm, and its place is only rough.", "r²SCAN puts the filled d bands of Ag too high, so any transitions from them begin too low, in a true metal by some tenths of an eV.", "The lowest plasmon is taken as the first energy at which ε₁ rises through zero with an ε₂ under 2, or under 5 if that zero is sharp. The strongest peak of energy loss can lie far higher. Over 8 eV ε₁ often grazes zero, so the plasmon can be many eV wide, and another zero could have counted. Its energy hasn't been tested against measurement.", "The remaining notes are on the crystal's structure and ground state.", "r²SCAN puts grey tin, the reference for Sn, about 0.1 eV per atom too far below white tin, the metal (against the real difference in Mehl et al., arXiv:2010.07168). So a metal's formation energy can be about 0.1 eV too high for each Sn atom, as our fit to measured intermetallics also finds, with a wide scatter. That changes its energy above the hull only where elemental Sn is a competing phase."], "values": {"unscreened_plasma_energy_of_free_electrons_eV": 4.94, "least_unscreened_plasma_energy_over_polarisations_eV": 2.13, "polarisation_of_plasmon_and_onset": "across c", "lowest_plasmon_eV": 11.7, "interband_onset_eV": null, "reflectance_percent": {"450 nm": 60, "550 nm": 58, "633 nm": 54, "650 nm": 53}, "permittivity_at_633_nm": {"ε1": 4.4, "ε2": 21}, "dip_in_reflectance": {"wavelength_nm": 660, "reflectance_percent": 53}, "interband_ε2": {"0.5 eV": 43, "0.75 eV": 33, "1 eV": 27, "1.25 eV": 21, "1.5 eV": 18, "2 eV": 22, "3 eV": 17, "5 eV": 4.3}, "colour_CIELAB": {"L*": 80, "a*": -1, "b*": -3, "C*": 3}, "sunlight_absorbed_by_an_opaque_piece_percent": 39, "daylight_through_a_10_nm_film_percent": 19, "width_of_hyperbolic_range_eV": 0.0, "absorption_of_a_small_sphere_in_water_um2_per_um3": {"400 to 700 nm": 12, "700 to 1350 nm": 4.4}, "mean_interband_ε2_from_800_to_2500_nm": 27}, "structure": {"cell": {"a": 4.981, "c": 11.335}, "sites": [["Sr", "2a", 0, 0, 0], ["Ag", "2a", 0, 0, 0.3622], ["Sn", "2a", 0, 0, 0.5996], ["Sn", "4b", 0, 0.5, 0.2488]], "relaxed_in": "r²SCAN", "starting_structure": "a calculated one from the Open Quantum Materials Database"}, "ground_state": {"method": "r²SCAN", "program": "dft", "energy_above_hull_meV_per_atom": 42, "magnetic_order": "none"}, "notes_on_the_results": {"notes": ["The free electrons' plasma energy is 4.94 eV (5.9 across c and 2.1 along c). The plasmon is given for light polarised across c, where the crystal conducts best. With the transitions between bands, the lowest plasmon lies at 11.70 eV, where that polarisation's ε₁ rises through zero and ε₂, with the free electrons' part, is 0.46.", "Up to 8 eV, the mean ε₂ of the transitions between bands has a local peak of 23 at 2.2 eV. For light polarised across c, the ε₂ of the transitions between bands is already over 1 at 0.3 eV, the lowest energy that is looked at, so no onset is given. A clear window, in which it stays under 1 just above the plasmon, is looked for only where the plasmon lies under 5 eV.", "At 633 nm, by axis, ε is −1.3 + 20i across c and 16 + 24i along c. Depending on the polarisation, it reflects 55% across c and 52% along c, a contrast of 3 points.", "The absorption of a small sphere of it in water has no strong, clear peak between 0.5 and 5 eV, but rises to 128 μm² per μm³ by 5 eV. The sphere's plasmon needs ε₁ near −3.5 and a small ε₂.", "From 0.41 eV to 2.82 eV, ε₁ is negative for one polarisation and positive for another. But to count as hyperbolic it has to be larger in size than ε₂ in both, and no such range is 0.05 eV wide. Within that stretch it comes nearest at 0.84 eV, where ε is −37 + 43i across c and 12 + 14i along c."]}, "run_times": {"this_property": ["r²SCAN single point with independent-particle optics (5 atoms, 432 k-points, 81 bands, k·p interpolation between the k-points): 56 s on 4 vCPUs (AMD EPYC)."]}}